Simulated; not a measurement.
{"formula": "La2AuSi2", "space_group": "C2/m", "property": "electric field gradients and quadrupole couplings", "method": {"name": "r²SCAN", "program": "dft", "known_error": "These runs use the DFT code's usual PAW data, as the ground state did."}, "notes": ["The gradients are for atoms at rest. Vzz is the tensor's principal value of largest size. A coupling is the size of eQVzz/h, for the isotope's tabulated quadrupole moment Q (Stone, IAEA, INDC(NDS)-0833, 2021). A site's number counts its element's sites in the structure's order.", "Spin–orbit coupling is left out, which can move the gradients at and beside Au. In our tests it moved some heavy elements' by next to nothing, and Bi's in Bi₂Se₃ by over half.", "The gradients are those of the magnetic state, whose order, uneven filling of the orbitals or slight distortion can give a site a gradient or an asymmetry that the structure's symmetry forbids. Where it makes a site's atoms differ, the largest is given. An NQR line leaves out the hyperfine field of that order, which would split it.", "The remaining notes are on the crystal's structure and ground state.", "r²SCAN can give a metal moments that are too large, or that the real one lacks, and can choose the wrong order."], "caution": "Some of these results are doubtful; see the notes after them.", "values": {"sites": {"La1": {"Vzz_1e21_V_per_m2": -9.76, "asymmetry": 0.65, "isotope": "139La", "quadrupole_coupling_size_MHz": 48.6, "highest_NQR_line_MHz": 9.96}, "La2": {"Vzz_1e21_V_per_m2": -4.53, "asymmetry": 0.71, "isotope": "139La", "quadrupole_coupling_size_MHz": 22.6, "highest_NQR_line_MHz": 4.57}, "Au": {"Vzz_1e21_V_per_m2": 34.3, "asymmetry": 0.14, "Vzz_axis": "at 89° to its shortest bond (to Si)", "isotope": "197Au", "quadrupole_coupling_size_MHz": 453, "highest_NQR_line_MHz": 227}, "Si1": {"Vzz_1e21_V_per_m2": -1.72, "asymmetry": 0.17}, "Si2": {"Vzz_1e21_V_per_m2": 2.86, "asymmetry": 0.69}}}, "structure": {"cell": {"a": 11.387, "b": 4.38, "c": 11.067, "beta": 117.84}, "sites": [["La", "4i", 0.1109, 0, 0.4097], ["La", "4i", 0.2858, 0, 0.8479], ["Au", "4i", 0.4411, 0, 0.1831], ["Si", "4i", 0.0312, 0, 0.9121], ["Si", "4i", 0.3959, 0, 0.3915]], "relaxed_in": "r²SCAN", "starting_structure": "a calculated one from the Alexandria database"}, "ground_state": {"method": "r²SCAN", "program": "dft", "energy_above_hull_meV_per_atom": 29, "magnetic_order": "antiferromagnetic"}, "notes_on_the_results": {"notes": ["By Löwdin's projections in the DFT code, Au's d orbitals hold 9.52 electrons, and dxy + dx²−y² − (dxz + dyz)/2 − dz² is −0.06, with z along the axis of Vzz. These counts move charge from anions to cations, so they compare only between sites with like neighbours, and to about 0.03 electron. A positive imbalance makes Vzz more positive, but uneven p orbitals, which aren't counted, often outweigh it.", "The gradient at Au is less sure than the known error says. Those of linear gold(I) were 11 to 38% too small, and those of square-planar gold(III) up to 1.9 mm/s off, most of all where the measured one is near zero.", "At La1, La2, Si1 and Si2, a coarser mesh of k-points may change the gradient by up to a quarter, or by 0.04 × 10²¹ V/m² where it is small."]}, "run_times": {"this_property": ["r²SCAN single point with electric field gradients (20 atoms, 432 k-points, spin-polarised): 9.2 min on 16 vCPUs (Intel Xeon).", "r²SCAN single point with electric field gradients on a coarser k-mesh as a check (20 atoms, 240 k-points, spin-polarised): 2.9 min on 16 vCPUs (Intel Xeon).", "r²SCAN single point, 2 runs (20 atoms, 240 k-points, spin-polarised): 4.4 to 7.9 min each on 16 vCPUs (AMD EPYC).", "Together these used 6.5 vCPU-hours."]}}